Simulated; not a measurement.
{"formula": "Sc4CoCu2Al", "space_group": "R-3m", "property": "plasma frequency and Fermi velocity", "method": {"name": "r²SCAN", "program": "The DFT code and BoltzTraP2 26.3.1", "known_error": "In our tests on 28 metals, its plasma frequencies missed the measured ones by 13% in the median and were mostly too high, most of all in the magnets Fe and FeSn, at 1.7 and 2.6 times the measured."}, "notes": ["BoltzTraP2 interpolated the bands from 1030 irreducible k-points. The sums over the Fermi surface are at 300 K, without spin–orbit coupling. The plasma frequency is Drude's, unscreened. All electrons are taken to have one mean free path λ, which isn't calculated. Correlations that make electrons heavier are left out.", "These are the figures of the magnetic order that is given, and can change much with that order.", "The remaining notes are on the crystal's structure and ground state.", "r²SCAN puts the magnetic metals Cr, Fe and Co too low in energy beside many of their compounds, so one that has been made can seem unstable, most of all where that element is among its competing phases.", "r²SCAN can give a metal moments that are too large, or that the real one lacks, and can choose the wrong order."], "structure": {"cell": {"a": 4.602, "c": 22.56}, "sites": [["Sc", "6c", 0, 0, 0.1172], ["Sc", "6c", 0, 0, 0.3689], ["Co", "3a", 0, 0, 0], ["Cu", "6c", 0, 0, 0.2434], ["Al", "3b", 0, 0, 0.5]], "relaxed_in": "r²SCAN", "starting_structure": "a calculated one from the Alexandria database"}, "values": {"plasma_frequency_eV": 3.73, "rms_fermi_velocity_1e5_m_per_s": 3.85, "resistivity_times_mean_free_path_1e-16_ohm_m2": 14.3, "lowest_plasma_frequency_eV": 3.42, "highest_plasma_frequency_eV": 3.88, "resistivity_times_mean_free_path_along_best_axis_1e-16_ohm_m2": 13.4, "resistivity_times_mean_free_path_along_worst_axis_1e-16_ohm_m2": 16.7, "spin_polarisation_of_current_percent": 25}, "ground_state": {"method": "r²SCAN", "program": "dft", "energy_above_hull_meV_per_atom": 38, "magnetic_order": "ferrimagnetic"}, "notes_on_the_results": {"notes": ["The plasma frequency is 3.88 eV in the ab plane and 3.42 along c, with a root mean square of 3.73.", "The resistivity times λ is 13.4 × 10⁻¹⁶ Ω m² in the ab plane and 16.7 along c, with a harmonic mean of 14.3.", "The mean plasma frequency is 2.95 eV for the spin of the positive moments and 2.29 eV for the spin of the negative moments, which add in squares. In these sums the two spins have 0.27 and 0.35 states per eV and atom, with root-mean-square velocities of 4.60 and 3.15 × 10⁵ m/s. With one relaxation time, the current's spin polarisation is 25%, in favour of the spin of the positive moments."]}, "run_times": {"this_property": ["r²SCAN single point with band energies, 8 runs (8 atoms, 1,024 k-points, spin-polarised): from 14 s (bands at 58 k-points) to 28 s (bands at 320 k-points) on 16 vCPUs (AMD EPYC), summing to 3.1 min.", "BoltzTraP2, band interpolation and Boltzmann transport, 4 runs (8 atoms, 9 bands): from 5 s (58 irreducible k-points) to 12 s (1,030 irreducible k-points) on 4 vCPUs (AMD EPYC), summing to 27 s.", "Together these used 51 vCPU-minutes."]}}